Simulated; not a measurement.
{"layers_of": "EtCp", "formula": "C7H9", "series": "Only the coverage changes.", "abbreviations": {"EtCp": "ethylcyclopentadienyl, C7H9"}, "face": "Co(0001)", "about": "Part of a network of reactions for the thermal atomic layer deposition of Co on itself. The slab was cut from the crystal at rev-vdW-DF2's lattice (a = 2.478, c = 4.003 Å), and is 6.0 Å thick, with its lowest 50% of atoms held. It's a magnet in rev-vdW-DF2, with up to 1.7 μB on an atom, and the learned potentials that proposed its structures take no spin. In rev-vdW-DF2's tests of this slab with Cl, CO and an adatom, a finer k-mesh than the energies' moved an energy of adsorption by up to 0.02 eV (1.2%), a wider cell (where the site was the same) by 0.01 eV (0.7%), and more held layers by 0.02 eV (0.9%), where the percentages are of those energies' mean size. r²SCAN+rVV10 makes the clean slab a stronger magnet than rev-vdW-DF2 does (1.80 μB an atom against 1.67), and can stand apart on it: counted from CH₄ and H₂, it puts a C atom 0.67 eV higher, against at most 0.13 on the pure metals without spin.", "method": "Plane-wave PAW DFT in our DFT code. rev-vdW-DF2 made the structures and vibrations, from starts that learned potentials proposed, and r²SCAN+rVV10, optB88-vdW and RPBE are single points on those structures. optB88-vdW is close kin to rev-vdW-DF2, so their agreement shows little. RPBE has no dispersion, so it binds large fragments too weakly, to the slab and to each other. A star marks what is adsorbed. Energies are electronic, with no zero-point energy unless they say so. PET-MAD ran with D3 dispersion. The slab is Co100, with its lowest 50 atoms held, in a cell of 1.33 nm² by 27.5 Å, with a dipole correction. Its k-mesh is 2×2 shifted for structures and 2×2 shifted for energies, which are extrapolated from a Gaussian smearing of 0.2 eV. Each energy had a search for lower electronic states. rev-vdW-DF2's also tested for a magnet, and the other methods have spin only where it found one. Each layer is the lowest that was found with every copy whole and touching the slab, and with no atom of the slab over about 1.8 Å from its site. It has to repeat with the cell, so an order that doesn't fit is missed. Copies may not come within bonding distance, of about 1.25 single bonds, except by metal, Si or B atoms, or as bare P. Nothing here tests a layer against breaking up, or against a compound of the film. The cell holds only a few copies, and some counts can't pack evenly in it. So where the binding jumps, and by how much, depends on the cell as well as on the ligand. ", "known_errors": ["Against 9 binding energies of H, O and small molecules on Ru, Rh and Ir, derived from measurements, the mean absolute error was 0.33 eV (29% of the mean size) in rev-vdW-DF2, 0.49 (43%) in r²SCAN+rVV10, 0.33 (29%) in optB88-vdW and 0.29 (25%) in RPBE. In rev-vdW-DF2, all of them were too strong. RPBE's error is mostly that of NH₃ and two alkanes, which it binds too weakly or not at all. In rev-vdW-DF2, 7 differences between them of over 0.2 eV (0.61 on average) were 25% off, and 100% had the right sign. So rev-vdW-DF2 missed our pass mark (0.2 eV and 25%, with differences under 50% off and 85% right in sign). Trends between faces are barely tested. No measured case had a halogen, a precursor or a large ligand, or was on Mo or a compound.", "Against the 7 densest layers seen in vacuum on Ru and Rh, the mean absolute error was 0.10 of a layer (17% of the mean size) in rev-vdW-DF2, 0.14 (23%) in r²SCAN+rVV10, 0.10 (17%) in optB88-vdW and 0.08 (14%) in RPBE. Ours end where one more molecule binds by under 30 kT, partly at assumed temperatures, and Cl's and Br's were 56% and 31% too dense in rev-vdW-DF2, though slow sticking may limit the measured ones. Against 2 measured falls of binding with coverage on Ru, the mean absolute error was 0.18 eV (41% of the mean size) in rev-vdW-DF2, 0.15 (34%) in r²SCAN+rVV10, 0.18 (40%) in optB88-vdW and 0.07 (16%) in RPBE. So rev-vdW-DF2 met our pass mark (20% in the layers, and 0.2 eV and 50% in the falls). No measured case was of a large ligand, or on Mo or a compound.", "For 42 random fragments and faces, a search twice as long from another seed differed by 0.010 eV a copy on average over 216 counts (4% of their mean change with coverage), and 0.24 at worst, where no atom of the slab had moved by over 0.8 Å. Where one had, it was 0.037 eV a copy on average over 69 counts (11% of their mean change with coverage), and 0.23 at worst.", "In 54 random cases with no spin in the narrower cells, VASP's r²SCAN+rVV10 gave the changes in a copy's mean energy with coverage within 0.011 eV of this program's on average (2.4% of their mean size), and 0.05 eV at worst."], "search": "At each count the learned potential PET-MAD began 48 to 96 relaxations, of ordered and random arrangements and of changes to the lowest. Another learned potential also ranked the lowest, with short anneals. DFT relaxed up to 5 of each count, and a lower one may exist.", "reaction": "7 CH4(g) → (EtCp)* + 9.5 H2(g)", "how_to_read": "A further copy's energy is the mean for those added since the row before. Structures have z from the clean slab's highest atom, and leave out H. Distances between copies leave out H.", "clean_face_in_rev-vdW-DF2": {"sides_Å": [[12.39, 0.0], [-6.2, 10.73]], "repeats_of_its_smallest_cell": 25, "work_function_eV": 5.22, "highest_atoms_Å": "Co 0.00 1.43 -1.94; Co -1.24 3.58 -1.94; Co -2.48 5.72 -1.94; Co -3.72 7.87 -1.94; Co -4.96 10.02 -1.94; Co 2.48 1.43 -1.94; Co 1.24 3.58 -1.94; Co 0.00 5.72 -1.94; Co -1.24 7.87 -1.94; Co -2.48 10.02 -1.94; Co 4.95 1.43 -1.94; Co 3.72 3.58 -1.94; Co 2.48 5.72 -1.94; Co 1.24 7.87 -1.94; Co 0.00 10.02 -1.94; Co 7.43 1.43 -1.94; Co 6.19 3.58 -1.94; Co 4.95 5.72 -1.94; Co 3.72 7.87 -1.94; Co 2.48 10.02 -1.94; Co 9.91 1.43 -1.94; Co 8.67 3.58 -1.94; Co 7.43 5.72 -1.94; Co 6.19 7.87 -1.94; Co 4.95 10.02 -1.94; Co 1.24 0.72 0.00; Co 0.00 2.86 0.00; Co -1.24 5.01 0.00; Co -2.48 7.16 0.00; Co -3.72 9.30 0.00; Co 3.71 0.72 0.00; Co 2.48 2.86 0.00; Co 1.24 5.01 0.00; Co 0.00 7.16 0.00; Co -1.24 9.30 0.00; Co 6.19 0.72 0.00; Co 4.95 2.86 0.00; Co 3.71 5.01 0.00; Co 2.48 7.16 0.00; Co 1.24 9.30 0.00; Co 8.67 0.72 0.00; Co 7.43 2.86 0.00; Co 6.19 5.01 0.00; Co 4.95 7.16 0.00; Co 3.71 9.30 0.00; Co 11.15 0.72 0.00; Co 9.91 2.86 0.00; Co 8.67 5.01 0.00; Co 7.43 7.16 0.00; Co 6.19 9.30 0.00"}, "layers": [{"copies": 1, "per_nm²": 0.8, "each_further_copy_eV": {"rev-vdW-DF2": 5.31, "r²SCAN+rVV10": 6.1, "optB88-vdW": 5.41, "RPBE": 7.96, "range": "2.65 eV, 43% of their mean size (0.79 eV without RPBE)", "signs": "agree"}, "in_rev-vdW-DF2": {"copies_by_their_bonds": {"C to 1 Co (×4); C to 2 Co": 1}, "bonds_to_the_slab_Å": {"C–Co": "2.00 to 2.33"}, "mean_bader_charge_e": -0.45, "work_function_eV": 4.4, "moment_of_the_cell_μB": {"clean": 165.6, "with_it": 163.74}, "largest_move_of_a_slab_atom_Å": 0.11, "structure_Å": "C -2.93 7.84 4.38; C -3.22 7.99 2.88; C -2.22 7.25 2.03; C -0.79 7.63 2.01; C 0.03 6.44 2.04; C -0.87 5.27 2.01; C -2.23 5.78 1.92"}}, {"copies": 2, "per_nm²": 1.5, "each_further_copy_eV": {"rev-vdW-DF2": 5.46, "r²SCAN+rVV10": 6.43, "optB88-vdW": 5.53, "RPBE": 8.24, "range": "2.78 eV, 43% of their mean size (0.97 eV without RPBE)", "signs": "agree"}, "mean_of_all_copies_eV": {"rev-vdW-DF2": 5.39, "r²SCAN+rVV10": 6.26, "optB88-vdW": 5.47, "RPBE": 8.1}, "in_rev-vdW-DF2": {"copies_by_their_bonds": {"C to 1 Co (×4); C to 2 Co": 1, "C to 1 Co (×5)": 1}, "bonds_to_the_slab_Å": {"C–Co": "2.00 to 2.34"}, "to_the_nearest_other_copy_Å": "3.75", "mean_bader_charge_e": -0.52, "work_function_eV": 3.9, "moment_of_the_cell_μB": {"clean": 165.6, "with_it": 161.88}, "largest_move_of_a_slab_atom_Å": 0.11, "structure_Å": "C 2.86 6.55 4.41; C 3.13 6.34 2.91; C 2.16 7.11 2.04; C 0.72 6.81 2.05; C -0.02 8.05 2.04; C 0.94 9.16 1.99; C 2.27 8.56 1.89; C 9.39 5.13 4.39; C 9.68 5.32 2.89; C 8.57 4.76 2.03; C 8.31 3.31 1.98; C 6.88 3.08 2.02; C 6.21 4.39 2.01; C 7.26 5.41 1.95"}}, {"copies": 3, "per_nm²": 2.3, "each_further_copy_eV": {"rev-vdW-DF2": 5.41, "r²SCAN+rVV10": 6.31, "optB88-vdW": 5.46, "RPBE": 8.24, "range": "2.83 eV, 45% of their mean size (0.90 eV without RPBE)", "signs": "agree"}, "mean_of_all_copies_eV": {"rev-vdW-DF2": 5.39, "r²SCAN+rVV10": 6.28, "optB88-vdW": 5.46, "RPBE": 8.15}, "in_rev-vdW-DF2": {"copies_by_their_bonds": {"C to 1 Co (×4); C to 2 Co": 2, "C to 1 Co (×5)": 1}, "bonds_to_the_slab_Å": {"C–Co": "2.00 to 2.30"}, "to_the_nearest_other_copy_Å": "3.73 to 3.75", "mean_bader_charge_e": -0.59, "work_function_eV": 3.58, "moment_of_the_cell_μB": {"clean": 165.6, "with_it": 160.47}, "largest_move_of_a_slab_atom_Å": 0.12, "structure_Å": "C -1.73 4.31 4.39; C -1.70 3.97 2.90; C -1.50 5.19 2.03; C -0.19 5.84 1.90; C -0.35 7.29 1.99; C -1.80 7.56 2.03; C -2.49 6.29 2.03; C 5.43 3.62 4.38; C 5.39 3.94 2.88; C 5.22 2.70 2.03; C 3.94 2.01 1.92; C 4.15 0.56 2.01; C 5.61 0.35 2.05; C 6.25 1.65 2.02; C 6.78 9.33 4.42; C 7.13 9.49 2.93; C 6.02 9.00 2.03; C 4.77 9.77 1.90; C 3.63 8.86 1.98; C 4.17 7.49 2.01; C 5.62 7.58 2.02"}}, {"copies": 4, "per_nm²": 3.0, "each_further_copy_eV": {"rev-vdW-DF2": 6.18, "r²SCAN+rVV10": 7.24, "optB88-vdW": 6.23, "RPBE": 9.8, "range": "3.62 eV, 49% of their mean size (1.06 eV without RPBE)", "signs": "agree"}, "mean_of_all_copies_eV": {"rev-vdW-DF2": 5.59, "r²SCAN+rVV10": 6.52, "optB88-vdW": 5.66, "RPBE": 8.56}, "in_rev-vdW-DF2": {"copies_by_their_bonds": {"C to 1 Co (×5)": 2, "C to 1 Co (×4); C to 2 Co": 2}, "bonds_to_the_slab_Å": {"C–Co": "1.98 to 2.36"}, "to_the_nearest_other_copy_Å": "3.11 to 3.22", "mean_bader_charge_e": -0.62, "work_function_eV": 3.44, "moment_of_the_cell_μB": {"clean": 165.6, "with_it": 159.12}, "largest_move_of_a_slab_atom_Å": 0.16, "structure_Å": "C 0.13 7.23 4.52; C 0.68 7.13 3.09; C -0.40 6.78 2.08; C -0.98 5.42 2.08; C -2.42 5.52 1.95; C -2.78 6.94 1.93; C -1.53 7.69 1.87; C 6.12 7.74 4.42; C 6.05 8.12 2.93; C 5.48 7.01 2.09; C 6.13 5.69 1.99; C 5.07 4.69 1.90; C 3.78 5.36 1.97; C 4.05 6.79 2.00; C 2.77 0.13 4.36; C 2.85 -0.11 2.84; C 2.04 0.90 2.06; C 2.47 2.31 1.97; C 1.27 3.13 1.88; C 0.09 2.26 1.98; C 0.59 0.88 2.04; C 9.02 -0.19 4.42; C 9.35 -0.36 2.93; C 8.44 0.43 2.04; C 6.98 0.20 2.03; C 6.30 1.48 2.04; C 7.32 2.54 1.98; C 8.62 1.87 1.89"}}, {"copies": 5, "per_nm²": 3.8, "each_further_copy_eV": {"rev-vdW-DF2": 8.48, "r²SCAN+rVV10": 9.12, "optB88-vdW": 8.23, "RPBE": 10.7, "range": "2.47 eV, 27% of their mean size (0.89 eV without RPBE)", "signs": "agree"}, "mean_of_all_copies_eV": {"rev-vdW-DF2": 6.17, "r²SCAN+rVV10": 7.04, "optB88-vdW": 6.17, "RPBE": 8.99}, "in_rev-vdW-DF2": {"copies_by_their_bonds": {"C to 1 Co (×5)": 2, "C to 1 Co; C to 3 Co; H to 1 Co": 1, "C to 1 Co": 1, "C to 1 Co (×4); C to 2 Co": 1}, "bonds_to_the_slab_Å": {"C–Co": "1.98 to 2.37", "H–Co": "1.80"}, "to_the_nearest_other_copy_Å": "3.06 to 3.21", "mean_bader_charge_e": -0.52, "work_function_eV": 3.76, "moment_of_the_cell_μB": {"clean": 165.6, "with_it": 160.27}, "largest_move_of_a_slab_atom_Å": 0.15, "structure_Å": "C 8.53 6.30 5.19; C 9.76 5.54 4.69; C 9.49 4.61 3.55; C 10.09 3.34 3.39; C 9.50 2.66 2.32; C 8.46 3.52 1.76; C 8.51 4.75 2.54; C 6.61 2.36 6.73; C 7.56 2.32 5.53; C 6.84 2.22 4.22; C 6.83 1.12 3.37; C 5.94 1.37 2.27; C 5.39 2.69 2.51; C 5.96 3.21 3.67; C 3.69 9.02 4.57; C 3.23 9.41 3.15; C 4.12 8.83 2.08; C 4.15 7.37 1.91; C 5.53 6.91 1.89; C 6.40 8.10 1.90; C 5.52 9.26 2.01; C -1.86 9.44 4.61; C -2.43 9.66 3.20; C -1.72 8.81 2.17; C -2.21 7.44 1.97; C -1.05 6.56 1.79; C 0.15 7.37 1.93; C -0.28 8.77 2.02; C 2.36 4.00 4.44; C 2.47 4.38 2.96; C 1.92 3.30 2.06; C 2.47 1.96 1.99; C 1.39 0.98 1.95; C 0.14 1.74 1.86; C 0.46 3.15 1.95"}}, {"copies": 6, "per_nm²": 4.5, "each_further_copy_eV": {"rev-vdW-DF2": 9.63, "r²SCAN+rVV10": 10.22, "optB88-vdW": 9.5, "RPBE": 12.37, "range": "2.87 eV, 28% of their mean size (0.72 eV without RPBE)", "signs": "agree"}, "mean_of_all_copies_eV": {"rev-vdW-DF2": 6.75, "r²SCAN+rVV10": 7.57, "optB88-vdW": 6.72, "RPBE": 9.55}, "in_rev-vdW-DF2": {"copies_by_their_bonds": {"no bond to the slab": 1, "C to 1 Co (×4); C to 2 Co": 1, "C to 1 Co (×4); C to 3 Co": 1, "C to 1 Co; C to 2 Co": 1, "C to 1 Co; C to 3 Co; H to 1 Co": 1, "C to 2 Co; H to 1 Co": 1}, "bonds_to_the_slab_Å": {"C–Co": "1.93 to 2.37", "H–Co": "1.75 to 1.80"}, "to_the_nearest_other_copy_Å": "2.94 to 3.13", "mean_bader_charge_e": -0.5, "work_function_eV": 3.8, "moment_of_the_cell_μB": {"clean": 165.6, "with_it": 161.25}, "largest_move_of_a_slab_atom_Å": 0.22, "structure_Å": "C 0.37 8.15 6.71; C 0.66 9.16 5.60; C 0.85 8.54 4.25; C 1.87 8.82 3.35; C 1.74 7.98 2.18; C 0.57 7.15 2.46; C 0.04 7.51 3.69; C 3.81 3.68 4.46; C 4.64 3.92 3.19; C 3.73 3.87 1.97; C 3.20 2.51 1.73; C 1.75 2.56 1.71; C 1.31 3.96 1.86; C 2.55 4.77 1.91; C 10.90 1.31 4.66; C 11.78 1.38 3.40; C 10.91 1.25 2.16; C 10.05 2.42 1.93; C 8.68 1.94 1.69; C 8.71 0.48 1.78; C 10.10 0.07 1.88; C 8.34 5.45 6.10; C 7.46 5.60 4.84; C 8.29 5.91 3.63; C 8.95 7.14 3.40; C 9.82 7.00 2.32; C 9.77 5.61 1.84; C 8.72 5.00 2.67; C 4.17 7.91 5.92; C 4.16 7.09 4.63; C 4.98 7.67 3.52; C 5.69 8.89 3.60; C 6.56 9.02 2.51; C 6.44 7.83 1.68; C 5.38 7.04 2.32; C 3.11 -0.57 6.29; C 2.56 -0.05 4.96; C 3.59 -0.01 3.87; C 4.85 0.70 3.94; C 5.57 0.47 2.80; C 4.81 -0.42 1.91; C 3.57 -0.67 2.66"}}], "denser_layers": "The search stopped once further copies bound over 3.5 eV more weakly than a lone one on PET-MAD. Beyond 5 in the cell further copies bind over 3.5 eV more weakly than a lone one in rev-vdW-DF2, so those rows are forced packings. A real layer may saturate well before that.", "lower_structures": ["In rev-vdW-DF2, with 6 in the cell, a start in which a copy rose out of contact with the slab ended 1.39 eV a cell lower, so that layer is at best metastable."], "whether_the_methods_agree_on_further_copies": {"margin_eV": 0.05, "on_each_member's_sign": {"agree": 6, "disagree": 0}, "on_each_pair's_order": {"agree": 14, "disagree": 0, "too_close_to_tell": 1}}, "doubts": ["Some of these results are doubtful; see the notes after them."], "notes_on_the_results": {"doubts": ["The layer of 1 changes the cell's moment by -1.9 μB in rev-vdW-DF2, but by +0.2 in r²SCAN+rVV10, so their magnetic states may differ.", "The layer of 2 changes the cell's moment by -3.7 μB in rev-vdW-DF2, but by +0.3 in r²SCAN+rVV10, so their magnetic states may differ.", "The layer of 3 changes the cell's moment by -5.1 μB in rev-vdW-DF2, but by -0.1 in r²SCAN+rVV10, so their magnetic states may differ.", "The layer of 4 changes the cell's moment by -6.5 μB in rev-vdW-DF2, but by -0.6 in r²SCAN+rVV10, so their magnetic states may differ.", "The layer of 5 changes the cell's moment by -5.3 μB in rev-vdW-DF2, but by +0.1 in r²SCAN+rVV10, so their magnetic states may differ.", "The layer of 6 changes the cell's moment by -4.3 μB in rev-vdW-DF2, but by +0.9 in r²SCAN+rVV10, so their magnetic states may differ."]}, "run_times": ["a search for a fragment's layers with the learned potential PET-MAD (196 atoms): 6,360 s on 16 vCPUs (Intel Xeon).", "anneals by molecular dynamics, and relaxations with a learned potential, and not DFT, 6 runs (116 to 196 atoms): 124 to 174 s each on one shared H100.", "relaxations with a learned potential, and not DFT, 6 runs (116 to 196 atoms): 2 to 4 s each on one shared H100.", "rev-vdW-DF2 relaxation of a slab in our DFT code, 27 runs (100 to 196 atoms): 225 to 4,636 s each on 16 vCPUs (AMD EPYC, Intel Xeon).", "rev-vdW-DF2 single point on a slab in our DFT code, with a search for lower electronic states, 8 runs (100 to 196 atoms): 280 to 645 s each on 16 vCPUs (AMD EPYC, Intel Xeon).", "r²SCAN+rVV10 single point on a slab in our DFT code, with a search for lower electronic states, 7 runs (100 to 196 atoms): 613 to 2,374 s each on 16 vCPUs (AMD EPYC, Intel Xeon).", "optB88-vdW single point on a slab in our DFT code, with a search for lower electronic states, 7 runs (100 to 196 atoms): 440 to 804 s each on 16 vCPUs (AMD EPYC, Intel Xeon).", "RPBE single point on a slab in our DFT code, with a search for lower electronic states, 7 runs (100 to 196 atoms): 252 to 1,261 s each on 16 vCPUs (AMD EPYC, Intel Xeon)."]}